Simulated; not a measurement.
{"formula": "BaUNbO6", "space_group": "P-31c", "property": "magnetic ground state among collinear orders", "method": {"name": "r²SCAN+U (U = 1 eV on uranium)", "program": "dft", "known_error": "On oxides and halides of Ce and uranium we have tested it on only two measured magnets, which are too few to give its error."}, "notes": ["The moments are spins alone, and a site's is that within a sphere whose radius is about 0.4 of its atom's shortest bond.", "The values with spin–orbit coupling rest on a further run, with no atom moved and the spins started along c. All the others leave it out. A small change in an actinide's spin doesn't show that the coupling matters little.", "The moments on uranium are the spins alone, without the orbital moment, which opposes the spin and is usually as large or larger. The real moments on uranium, and their order, may be quite different, or they may vanish.", "In our tests on UO₂, CeO₂ and CeF₃, the gap in r²SCAN+U was about 1 to 3 eV too narrow (against the measured gaps in Chen and Kaltsoyannis, J. Phys. Chem. C 126, 11426, 2022; Lukens et al., Chemical Science, 2023; and Itoh et al., Journal of Luminescence, 2009).", "With spin–orbit coupling a gap in r²SCAN+U is usually too narrow, so it needn't be nearer the real one than the gap without."], "caution": "Some of these results are doubtful; see the notes after them.", "values": {"magnetic_order": "ferromagnetic", "kind_of_order_is_decided_in_this_method": false, "net_moment_μB_per_formula_unit": 1.0, "magnetisation_T": 0.076, "site_moments_μB": {"U": 0.9}, "with_spin_orbit": {"sizes_of_spin_moments_μB": {"U": 0.83}, "net_spin_moment_μB_per_formula_unit": 0.93}, "without_it_on_the_same_k_points": {"sizes_of_spin_moments_μB": {"U": 0.9}, "net_spin_moment_μB_per_formula_unit": 1.0}, "list_of_orders": [{"order": "spins opposed in 2/3 of the U–U pairs at 5.63 Å and 1/3 at 6.44 Å", "energy_meV_per_magnetic_atom": -0.1}, {"order": "spins opposed in 2/3 of the U–U pairs at 5.63 Å and half at 6.44 Å", "energy_meV_per_magnetic_atom": -0.1}, {"order": "spins opposed in 2/3 of the U–U pairs at 5.63 Å and 2/3 at 6.44 Å", "energy_meV_per_magnetic_atom": -0.1}, {"order": "parallel spins", "energy_meV_per_magnetic_atom": 0}]}, "structure": {"cell": {"a": 5.632, "c": 11.124}, "sites": [["Ba", "2b", 0, 0, 0], ["U", "2c", "1/3", "2/3", 0.25], ["Nb", "2d", "2/3", "1/3", 0.25], ["O", "12i", 0.0198, 0.3917, 0.6509]], "relaxed_in": "r²SCAN+U (U = 1 eV on uranium)", "starting_structure": "a calculated one from the Alexandria database"}, "ground_state": {"method": "r²SCAN+U", "program": "dft", "energy_above_hull_meV_per_atom": 32}, "notes_on_the_results": {"notes": ["By their coarse meshes of k-points, the list's energies can be several meV off.", "The lowest orders that were compared lie within 1 meV per magnetic atom of each other, so in this method the crystal would order only below about 10 K, if at all, unless other pairs of spins couple more strongly.", "The magnetic order is undecided, since the lowest states are too close to rank with confidence. One of them has opposed spins and no net moment, and the values are for another.", "This is the lowest state found from seven collinear starts. The list's distances and energies, per U, are from rougher runs with fewer k-points, on the structure relaxed from parallel spins. The differences below zero are too small for those runs to tell, and the lowest had no final run. In the rougher runs, an opposed order at −0.1 meV per U has a gap in r²SCAN+U that is 0.07 eV wider than parallel spins'. The list leaves out further states, from 0.0 up.", "The electrons with a U may settle in several states, and this is the lowest that a search found in this cell."]}}